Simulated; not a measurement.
{"step": "SiClF2* → SiClF* + F*", "face": "hexagonal MoSi₂(10-11)", "about": "Part of a network of reactions for the thermal atomic layer deposition of MoSi2 on itself. The slab was cut from the crystal at rev-vdW-DF2's lattice (a = 4.612, c = 6.600 Å), and is 6.8 Å thick, with its lowest 45% of atoms held and Si outermost. In rev-vdW-DF2 it had the lowest surface energy, by only 0.7%, of 24 endings of 6 low-index faces that aren't polar, each in its smallest cell, at chemical potentials midway between those of the film's equilibria with its two neighbouring solids. In rev-vdW-DF2's tests of this slab with Cl, CO and an adatom, a finer k-mesh than the energies' moved an energy of adsorption by up to 0.02 eV (1.5%), a wider cell (where the site was the same) by 0.02 eV (1.3%), and more held layers by 0.03 eV (2.0%), where the percentages are of those energies' mean size. The solid MoSi2 of a cycle's reactions is the usual form, against which this one's static energy is +0.028 eV an atom in rev-vdW-DF2. The film is taken to be this form of the crystal, though it may grow in another, or be amorphous.", "method": "Plane-wave PAW DFT in our DFT code. rev-vdW-DF2 made the structures and vibrations, from starts that learned potentials proposed, and r²SCAN+rVV10, optB88-vdW and RPBE are single points on those structures. optB88-vdW is close kin to rev-vdW-DF2, so their agreement shows little, and RPBE has no dispersion, so it binds large fragments too weakly. A star marks what is adsorbed. Each fragment is alone in its cell on a clean face, where a film that grows is crowded and rough. Energies are electronic, with no zero-point energy unless they say so. The slab is Mo18Si42, with its lowest 27 atoms held, in a cell of 1.07 nm² by 22.5 Å, with a dipole correction. Its k-mesh is 2×2 shifted for structures and 3×3 for energies, which are extrapolated from a Gaussian smearing of 0.2 eV. Each energy had a search for lower electronic states. rev-vdW-DF2's also tested for a magnet, and the other methods have spin only where it found one. Wavenumbers are with the slab held still, so by the reduced mass the stretch of a bond to one of its atoms is too low, by up to about half where that atom is much the lighter. Reactants and products are each at their lowest found, and apart, from runs that aren't among those timed here. Atoms count as bonded within 1.22 times the sum of their covalent radii plus 0.1 Å, and hollows of different stacking aren't told apart.", "search": "The learned potential PET-MAD began 18 scans and 40 guesses with the bonds half made, and refined the lowest, which it also tried at 24 other places. Another learned potential climbed from 32 copies of the lowest tops. DFT tried 2 of the lowest paths, and a lower one may exist. Moves between sites and conformers are taken to be faster than the step. One calculator jumped between all these structures, which is the likely cause of any warning on its trajectory's energy.", "known_errors": ["Against 15 barriers of small molecules on Ru, Rh, Ir and NiAl, derived from measurements (three are those of functionals that match molecular beams, one of them RPBE), the mean absolute error was 0.41 eV (46% of the mean size) in rev-vdW-DF2, 0.50 (55%) in r²SCAN+rVV10, 0.35 (39%) in optB88-vdW and 0.16 (18%) in RPBE. On average rev-vdW-DF2 put the 7 from the gas 0.56 eV (77%) too low, the 5 splittings on the surface 0.29 eV (31%) too low and the 3 recombinations 0.28 eV (22%) too high. In rev-vdW-DF2, 29 differences between them of over 0.2 eV (0.87 on average) were 58% off, and 86% had the right sign. So rev-vdW-DF2 missed our pass mark (0.2 eV and 25%, with differences under 50% off and 85% right in sign). RPBE met it. Trends between faces are barely tested. No measured case had a halogen, a precursor or a large ligand, or was on Mo or a silicide.", "A random 162 steps were searched again on PET-MAD alone, about three times as hard and from another seed. In rev-vdW-DF2 its top was over 0.1 eV lower (about 14% of a typical barrier) in 24, and that much higher in 11. Only 10 of the lower ones were converged saddles that lead to the products, and those were at most 0.5 eV lower.", "As a test of the program alone, VASP made r²SCAN+rVV10 single points on the same structures for 1099 steps of smaller fragments without spin. Its barriers differed from our DFT code's by a mean 0.004 eV (0.6% of their mean size), and by at most 0.03."], "outcome": "The top is a saddle that was converged on DFT's forces, with a negative curvature along its mode. DFT relaxations from its two sides gave the structures before and after it. Those could stop at 0.05 eV/Å, so either may be a shelf and no true minimum.", "top_above_the_reactants_eV": {"rev-vdW-DF2": 0.06, "r²SCAN+rVV10": 0.02, "optB88-vdW": 0.08, "RPBE": 0.06, "range": "0.06 eV, of values near zero (0.06 eV without RPBE)"}, "reaction_energy_eV": {"rev-vdW-DF2": -0.14, "r²SCAN+rVV10": -0.16, "optB88-vdW": -0.16, "RPBE": -0.17, "range": "0.03 eV, 19% of their mean size (0.02 eV without RPBE)", "signs": "agree"}, "rates": {"about": "By transition-state theory, at kT/h over the highest in free energy of the top and the two sides, with no tunnelling, diffusion or count of equivalent paths. Where two fragments meet, a constant is per site, and is to be multiplied by both coverages. The adsorbate's atoms vibrate harmonically on a rigid slab, with imaginary modes and those under 50 cm⁻¹ raised to that, which understates the entropy of what is loosely bound.", "°C": [200, 300, 400], "forward": {"rev-vdW-DF2_zero_point_change_to_the_top_eV": -0.02, "rev-vdW-DF2_prefactor_over_the_top_at_300_°C_per_s": "1.6e+12", "log10_rate_constant_per_s": {"rev-vdW-DF2": [11.8, 11.9, 12.0], "r²SCAN+rVV10": [12.2, 12.2, 12.2], "optB88-vdW": [11.6, 11.7, 11.8], "RPBE": [11.8, 11.9, 11.9], "range": [0.6, 0.5, 0.4], "range_without_RPBE": [0.6, 0.5, 0.4]}}, "backward": {"rev-vdW-DF2_zero_point_change_to_the_top_eV": -0.01, "rev-vdW-DF2_prefactor_over_the_top_at_300_°C_per_s": "2.1e+12", "log10_rate_constant_per_s": {"rev-vdW-DF2": [10.3, 10.7, 10.9], "r²SCAN+rVV10": [10.5, 10.8, 11.0], "optB88-vdW": [9.9, 10.3, 10.6], "RPBE": [10.0, 10.4, 10.7], "range": [0.6, 0.5, 0.4], "range_without_RPBE": [0.6, 0.5, 0.4]}}}, "in_rev-vdW-DF2": {"apart": {"SiClF2*": "Si to 1 Mo", "F*": "F to 1 Si", "SiClF*": "Si to 1 Mo and 1 Si"}, "along_the_path": {"before": {"eV_against_the_top_on_the_structures_mesh": -0.03, "parting_F1–Si2_Å": 1.65, "bonded": "Si to 1 Mo"}, "top": {"eV_against_the_top_on_the_structures_mesh": 0.0, "parting_F1–Si2_Å": 2.02, "bonded": "F to 1 Si; Si to 1 Mo and 2 Si"}, "after": {"eV_against_the_top_on_the_structures_mesh": -0.26, "parting_F1–Si2_Å": 3.15, "bonded": "F to 1 Si; Si to 1 Mo and 1 Si"}}, "at_the_top": {"bonds_to_the_slab_Å": {"F1–Si(s)": [1.8], "Si2–Mo(s)": [2.44], "Si2–Si(s)": [2.78, 2.86]}, "own_bonds_Å": {"F1–Si2": 2.02, "Si2–F3": 1.61, "Si2–Cl4": 2.06}, "bader_charge_e": -0.7, "bader_charges_e": {"F1": -0.89, "Si2": 1.79, "F3": -0.86, "Cl4": -0.73}, "work_function_eV": {"clean": 5.07, "with_it": 5.33}, "d_band_centre_of_the_bonded_atoms_when_clean_eV": -0.1, "largest_move_of_a_slab_atom_Å": 0.18, "wavenumbers_cm-1": "84i 54 73 112 134 184 221 263 309 438 539 810", "structure_Å": "F1 0.00 0.00 1.24; Si2 -2.01 -0.13 1.19; F3 -1.91 -1.61 1.84; Cl4 -2.40 1.03 2.85; Si(s) 0.16 -0.24 -0.54; Mo(s) -2.30 0.45 -1.17; Si(s) -4.50 -0.90 0.01"}}, "run_times": ["a search for a fragment's poses with the learned potential PET-MAD (64 atoms): 334 s on 16 vCPUs (AMD EPYC).", "a search for a step's saddles with the learned potential PET-MAD (64 atoms): 880 s on 16 vCPUs (Intel Xeon).", "rev-vdW-DF2 search for a saddle and its ends in our DFT code, with the learned potential PET-MAD choosing the steps (64 atoms): 487 s on 16 vCPUs (AMD EPYC).", "rev-vdW-DF2 relaxation of a slab in our DFT code (60 atoms): 35 s on 16 vCPUs (Intel Xeon).", "rev-vdW-DF2 single point on a slab in our DFT code, with a search for lower electronic states, 3 runs (60 to 64 atoms): 17 to 242 s each on 16 vCPUs (AMD EPYC, Intel Xeon).", "r²SCAN+rVV10 single point on a slab in our DFT code, with a search for lower electronic states, 2 runs (60 to 64 atoms): 61 to 126 s each on 16 vCPUs (AMD EPYC, Intel Xeon).", "optB88-vdW single point on a slab in our DFT code, with a search for lower electronic states, 2 runs (60 to 64 atoms): 15 to 101 s each on 16 vCPUs (AMD EPYC, Intel Xeon).", "RPBE single point on a slab in our DFT code, with a search for lower electronic states, 2 runs (60 to 64 atoms): 15 to 34 s each on 16 vCPUs (AMD EPYC, Intel Xeon).", "searches for saddles and their ends with a learned potential, and not DFT (64 atoms): 21 s on one shared H100.", "rev-vdW-DF2 force constants of an adsorbate by finite differences in our DFT code (64 atoms): 163 s on 16 vCPUs (AMD EPYC)."]}